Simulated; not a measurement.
{"formula": "ErYCu2O4", "space_group": "P-3m1", "property": "electric field gradients and quadrupole couplings", "method": {"name": "r²SCAN", "program": "our DFT code", "known_error": "In our tests on 74 crystals, 83 quadrupole couplings of various elements lay typically 10% from the measured ones, and within 25% four times in five, though small ones can be far off."}, "notes": ["The gradients are for atoms at rest. Vzz is the tensor's principal value of largest size. A coupling is the size of eQVzz/h, for the isotope's tabulated quadrupole moment Q (Stone, IAEA, INDC(NDS)-0833, 2021). A site's number counts its element's sites in the structure's order.", "Any hyperfine field from the 4f moments of Er is left out.", "The remaining notes are on the crystal's structure and ground state.", "Er is calculated as trivalent, with its 4f electrons held in the core, so their moment and levels are left out. Its PAW file is pslibrary's, regenerated with an added f projector that was set by agreement with VASP.", "r²SCAN binds monovalent Cu in oxides too weakly against divalent Cu and the metal, by about 0.1 eV for each Cu atom in our test against measurement. So it makes Cu₂O unstable against CuO and Cu, though the real one is stable.", "r²SCAN puts Cu's and Ag's filled d levels too high, so such a compound's gap is typically 0.8 to 1.5 eV too narrow, and can close."], "structure": {"cell": {"a": 3.503, "c": 11.331}, "sites": [["Er", "1a", 0, 0, 0], ["Y", "1b", 0, 0, 0.5], ["Cu", "2d", "1/3", "2/3", 0.2486], ["O", "2d", "1/3", "2/3", 0.089], ["O", "2d", "1/3", "2/3", 0.4083]], "relaxed_in": "r²SCAN", "starting_structure": "a calculated one from the Open Quantum Materials Database"}, "values": {"sites": {"Er": {"Vzz_1e21_V_per_m2": null}, "Y": {"Vzz_1e21_V_per_m2": 11.2, "asymmetry": 0.0}, "Cu": {"Vzz_1e21_V_per_m2": -9.02, "asymmetry": 0.0, "Vzz_axis": "along c (towards a neighbouring O)", "isotope": "63Cu", "quadrupole_coupling_size_MHz": 48.0, "highest_NQR_line_MHz": 24.0}, "O1": {"Vzz_1e21_V_per_m2": 4.55, "asymmetry": 0.0, "isotope": "17O", "quadrupole_coupling_size_MHz": 2.82, "highest_NQR_line_MHz": 0.845}, "O2": {"Vzz_1e21_V_per_m2": 4.67, "asymmetry": 0.0, "isotope": "17O", "quadrupole_coupling_size_MHz": 2.89, "highest_NQR_line_MHz": 0.868}}}, "ground_state": {"method": "r²SCAN", "program": "our DFT code", "energy_above_hull_meV_per_atom": 24, "magnetic_order_without_4f_moments": "none"}, "notes_on_the_results": {"notes": ["In 10²¹ V/m², Vzz comes out as +26.0 (asymmetry 0.00) at Er. That isn't given as a value, since the 4f electrons are frozen as a round shell, which leaves out their own gradient.", "By Löwdin's projections, Cu's d orbitals hold 9.63 electrons, and dxy + dx²−y² − (dxz + dyz)/2 − dz² is +0.32, with z along the axis of Vzz. These counts move charge from anions to cations, so they compare only between sites with like neighbours, and to about 0.03 electron. A positive imbalance makes Vzz more positive, but uneven p orbitals, which aren't counted, often outweigh it."]}, "run_times": {"this_property": ["Our DFT code, r²SCAN single point with electric field gradients (8 atoms, 432 k-points): 12 s on 4 vCPUs (Intel Xeon).", "Our DFT code, r²SCAN single point (8 atoms, 432 k-points): 24 s on 4 vCPUs (Intel Xeon).", "Together these used 2.4 vCPU-minutes."]}}